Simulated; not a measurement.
{"formula": "Ca2Al2O5", "space_group": "Ima2", "property": "infrared spectrum", "method": {"name": "r²SCAN, from the harmonic vibrations at Γ and the Born charges", "program": "dft", "known_error": "In our tests of r²SCAN on 200 measured infrared and Raman lines of 41 crystals, half of the frequencies were within 1.6% and nine in ten within 7%, soft ones worst, but no intensity was compared with a measurement."}, "notes": ["By symmetry, the optical modes are 12A2, seen in Raman spectra alone; and 13A1 + 12B1 + 14B2, seen in both Raman and infrared spectra.", "The lines are at their harmonic, transverse frequencies. Stability away from Γ wasn't calculated. Only some are described one by one, mostly the strongest. Intensities are areas, averaged over directions and for a mole of the formula as it's written. A relative one has the largest as 100. Brackets give the direction of the field that is absorbed. Only the main shares of the kinetic energy are given. A line with no motion named may still stretch bonds.", "The remaining notes are on the crystal's structure and ground state.", "The measured crystal that matches it was made under high pressure, and may be only metastable at normal pressure.", "The gap in r²SCAN is typically 20 to 30% too narrow, by our tests."], "values": {"infrared_active_lines": 39, "strongest_line_cm-1": 460, "its_intensity_km_per_mol": 900, "total_intensity_km_per_mol": 6466, "highest_polar_longitudinal_frequency_cm-1": 900, "lines": [{"frequency_cm-1": 161, "symmetry": "B1 (∥ a)", "relative_intensity": 0, "raman_active": true, "kinetic_energy": "Ca 87%"}, {"frequency_cm-1": 271, "symmetry": "B2 (∥ b)", "relative_intensity": 30, "raman_active": true, "kinetic_energy": "Al 47%, Ca 29%, O 24%"}, {"frequency_cm-1": 315, "symmetry": "B1 (∥ a)", "relative_intensity": 47, "raman_active": true, "kinetic_energy": "O 52%, Ca 36%"}, {"frequency_cm-1": 322, "symmetry": "B2 (∥ b)", "relative_intensity": 31, "raman_active": true, "kinetic_energy": "Al 46%, Ca 33%, O 21%"}, {"frequency_cm-1": 445, "symmetry": "B2 (∥ b)", "relative_intensity": 73, "raman_active": true, "kinetic_energy": "Al 50%, O 49%"}, {"frequency_cm-1": 446, "symmetry": "A1 (∥ c)", "relative_intensity": 50, "raman_active": true, "kinetic_energy": "Al 51%, O 48%"}, {"frequency_cm-1": 460, "symmetry": "B1 (∥ a)", "relative_intensity": 100, "raman_active": true, "kinetic_energy": "O 70%, Al 29%"}, {"frequency_cm-1": 672, "symmetry": "B2 (∥ b)", "relative_intensity": 43, "raman_active": true, "kinetic_energy": "O 88%", "motion": "stretches Al–O"}, {"frequency_cm-1": 749, "symmetry": "A1 (∥ c)", "relative_intensity": 35, "raman_active": true, "kinetic_energy": "O 77%, Al 23%", "motion": "stretches Al–O"}, {"frequency_cm-1": 825, "symmetry": "B1 (∥ a)", "relative_intensity": 56, "raman_active": true, "kinetic_energy": "O 56%, Al 44%", "motion": "stretches Al–O"}], "all_absorbing_lines_cm-1": [161, 161, 169, 198, 211, 223, 227, 233, 244, 260, 266, 271, 275, 280, 315, 322, 337, 342, 347, 385, 395, 402, 445, 446, 452, 460, 463, 474, 508, 532, 572, 597, 639, 672, 711, 749, 769, 782, 825], "their_relative_intensities": [0, 29, 0, 16, 3, 3, 5, 0, 9, 17, 8, 30, 0, 23, 47, 31, 3, 0, 2, 16, 3, 5, 73, 50, 0, 100, 25, 0, 12, 1, 3, 12, 28, 43, 14, 35, 3, 14, 56]}, "structure": {"cell": {"a": 14.376, "b": 5.403, "c": 5.227}, "sites": [["Ca", "8c", 0.1073, 0.0245, 0], ["Al", "4a", 0, 0, 0.4937], ["Al", "4b", 0.25, 0.5745, 0.043], ["O", "4b", 0.25, 0.6364, 0.3795], ["O", "8c", 0.0103, 0.7477, 0.2448], ["O", "8c", 0.1412, 0.0561, 0.4794]], "relaxed_in": "r²SCAN", "starting_structure": "a measured one from the Crystallography Open Database"}, "ground_state": {"method": "r²SCAN", "program": "dft", "energy_above_hull_meV_per_atom": 0, "magnetic_order": "none"}, "notes_on_the_results": {"notes": ["The Born charges, as means over directions and each element's atoms, are 2.38 for Ca, 2.77 for Al and −2.06 for O."]}, "run_times": {"this_property": ["r²SCAN DFPT Γ-point phonons, permittivity and Born charges with their ground state (18 atoms, 72 k-points, 288-point k-mesh for the field's response in a reduced basis): 12 min on 16 vCPUs (Intel Xeon)."]}}